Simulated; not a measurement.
{"formula": "PbZnMnF6", "space_group": "P-31c", "property": "electric field gradients and quadrupole couplings", "method": {"name": "r²SCAN+U (U = 1.7 eV on Mn)", "program": "dft", "known_error": "In our tests on 74 crystals, none a known magnet or with a U, 83 quadrupole couplings lay typically 10% from the measured ones, but small ones can be far off, and in four salts with nearly degenerate d orbitals Fe's Mössbauer splittings were mostly 1.6 to 3 times too large."}, "notes": ["The gradients are for atoms at rest. Vzz is the tensor's principal value of largest size. A coupling is the size of eQVzz/h, for the isotope's tabulated quadrupole moment Q (Stone, IAEA, INDC(NDS)-0833, 2021).", "Spin–orbit coupling is left out, which can move the gradients at and beside Pb. In our tests it moved some heavy elements' by next to nothing, and Bi's in Bi₂Se₃ by over half.", "We haven't compared a gradient at Pb with measurement, so the known error doesn't cover it.", "The gradients are those of the magnetic state, whose order, uneven filling of the orbitals or slight distortion can give a site a gradient or an asymmetry that the structure's symmetry forbids. Where it makes a site's atoms differ, the largest is given. An NQR line leaves out the hyperfine field of that order, which would split it.", "The remaining notes are on the crystal's structure and ground state.", "In our tests on five chlorides and bromides, the gap in r²SCAN with a U was up to 1.5 eV too narrow. We have tested no fluoride, whose gap may be several eV too narrow.", "With spin–orbit coupling a gap in r²SCAN+U is usually too narrow, so it needn't be nearer the real one than the gap without.", "r²SCAN+U can choose the wrong magnetic order, or give one to a crystal that really has none."], "caution": "The crystal's structure or ground state is in some doubt; see the notes after the results.", "structure": {"cell": {"a": 5.47, "c": 10.389}, "sites": [["Pb", "2b", 0, 0, 0], ["Zn", "2c", "1/3", "2/3", 0.25], ["Mn", "2d", "2/3", "1/3", 0.25], ["F", "12i", 0.0116, 0.3695, 0.1422]], "relaxed_in": "r²SCAN+U (U = 1.7 eV on Mn)", "starting_structure": "a calculated one from the Alexandria database"}, "values": {"sites": {"Pb": {"Vzz_1e21_V_per_m2": -3.06, "asymmetry": 0.0}, "Zn": {"Vzz_1e21_V_per_m2": 0.7, "asymmetry": 0.0, "isotope": "67Zn", "quadrupole_coupling_size_MHz": 2.07, "highest_NQR_line_MHz": 0.62}, "Mn": {"Vzz_1e21_V_per_m2": 1.7, "asymmetry": 0.0, "Vzz_axis": "along c", "isotope": "55Mn", "quadrupole_coupling_size_MHz": 13.6, "highest_NQR_line_MHz": 4.08}, "F": {"Vzz_1e21_V_per_m2": -5.52, "asymmetry": 0.46}}}, "ground_state": {"method": "r²SCAN+U", "program": "dft", "energy_above_hull_meV_per_atom": 22, "magnetic_order": "ferromagnetic", "kind_of_order_is_decided_in_this_method": false}, "notes_on_the_results": {"notes": ["By Löwdin's projections, Mn's d orbitals hold 5.19 electrons, and dxy + dx²−y² − (dxz + dyz)/2 − dz² is +0.01, with z along the axis of Vzz. These counts move charge from anions to cations, so they compare only between sites with like neighbours, and to about 0.03 electron. A positive imbalance makes Vzz more positive, but uneven p orbitals, which aren't counted, often outweigh it.", "The remaining notes are on the crystal's structure and ground state.", "The magnetic order is undecided, since the lowest states are too close to rank with confidence.", "The gap depends on the order: in r²SCAN+U and on the same k-points, another state, with opposed spins and no net moment, has a gap that is 0.18 eV wider."]}, "run_times": {"this_property": ["r²SCAN+U single point with electric field gradients (18 atoms, 196 k-points, spin-polarised): 21 s on 16 vCPUs (Intel Xeon).", "r²SCAN+U single point (18 atoms, 196 k-points, spin-polarised): 30 s on 16 vCPUs (Intel Xeon).", "Together these used 14 vCPU-minutes."]}}